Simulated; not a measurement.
{"formula": "Ag8Si", "space_group": "I4/mmm", "property": "plasma frequency and Fermi velocity", "method": {"name": "r²SCAN", "program": "The DFT code and BoltzTraP2 26.3.1", "known_error": "In our tests on 28 metals, its plasma frequencies missed the measured ones by 13% in the median and were mostly too high, most of all in the magnets Fe and FeSn, at 1.7 and 2.6 times the measured."}, "notes": ["BoltzTraP2 interpolated the bands from 357 irreducible k-points. The sums over the Fermi surface are at 300 K, without spin–orbit coupling. The plasma frequency is Drude's, unscreened. All electrons are taken to have one mean free path λ, which isn't calculated. Correlations that make electrons heavier are left out."], "structure": {"cell": {"a": 8.648, "c": 4.088}, "sites": [["Ag", "8h", 0.336, 0.336, 0], ["Ag", "8i", 0.331, 0, 0], ["Si", "2a", 0, 0, 0]], "relaxed_in": "r²SCAN", "starting_structure": "a calculated one from the Alexandria database"}, "values": {"plasma_frequency_eV": 6.12, "rms_fermi_velocity_1e5_m_per_s": 9.73, "resistivity_times_mean_free_path_1e-16_ohm_m2": 13.4, "lowest_plasma_frequency_eV": 5.93, "highest_plasma_frequency_eV": 6.48, "resistivity_times_mean_free_path_along_best_axis_1e-16_ohm_m2": 11.6, "resistivity_times_mean_free_path_along_worst_axis_1e-16_ohm_m2": 14.6}, "ground_state": {"method": "r²SCAN", "program": "dft", "energy_above_hull_meV_per_atom": 99, "magnetic_order": "none"}, "notes_on_the_results": {"notes": ["The plasma frequency is 5.93 eV in the ab plane and 6.48 along c, with a root mean square of 6.12. On their own k-mesh, these sums have 0.26 states per eV and atom at the Fermi level.", "The resistivity times λ is 14.6 × 10⁻¹⁶ Ω m² in the ab plane and 11.6 along c, with a harmonic mean of 13.4."]}, "run_times": {"this_property": ["r²SCAN single point with band energies (9 atoms, 320 k-points, bands at 78 k-points): 22 s on 4 vCPUs (Intel Xeon).", "r²SCAN single point with band energies, 4 runs (9 atoms, 320 k-points): from 6 s (bands at 150 k-points) to 10 s (bands at 357 k-points) on 16 vCPUs (AMD EPYC), summing to 33 s.", "BoltzTraP2, band interpolation and Boltzmann transport, 3 runs (9 atoms, 5 bands): from 8 s (150 irreducible k-points) to 11 s (357 irreducible k-points) on 4 vCPUs (AMD EPYC), summing to 30 s.", "Together these used 12 vCPU-minutes."]}}